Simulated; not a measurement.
{"formula": "Ti4V3Mn5", "space_group": "Amm2", "property": "plasma frequency and Fermi velocity", "method": {"name": "r²SCAN", "program": "The DFT code and BoltzTraP2 26.3.1", "known_error": "In our tests on 28 metals, its plasma frequencies missed the measured ones by 13% in the median and were mostly too high, most of all in the magnets Fe and FeSn, at 1.7 and 2.6 times the measured."}, "notes": ["BoltzTraP2 interpolated the bands from 228 irreducible k-points. The sums over the Fermi surface are at 300 K, without spin–orbit coupling. The plasma frequency is Drude's, unscreened. All electrons are taken to have one mean free path λ, which isn't calculated. Correlations that make electrons heavier are left out.", "These are the figures of the magnetic order that is given, and can change much with that order.", "The remaining notes are on the crystal's structure and ground state.", "r²SCAN can give a metal moments that are too large, or that the real one lacks, and can choose the wrong order."], "structure": {"cell": {"a": 7.693, "b": 5.115, "c": 8.643}, "sites": [["Ti", "4c", 0.1922, 0, 0], ["Ti", "4c", 0.3173, 0, 0.3319], ["V", "2a", 0, 0, 0.494], ["V", "4c", 0.257, 0, 0.6683], ["Mn", "2b", 0.5, 0, 0.8374], ["Mn", "4d", 0, 0.2454, 0.2512], ["Mn", "4e", 0.5, 0.2425, 0.0796]], "relaxed_in": "r²SCAN", "starting_structure": "a calculated one from the Materials Project"}, "values": {"plasma_frequency_eV": 2.08, "rms_fermi_velocity_1e5_m_per_s": 2.27, "resistivity_times_mean_free_path_1e-16_ohm_m2": 27.9, "lowest_plasma_frequency_eV": 2.03, "highest_plasma_frequency_eV": 2.16, "resistivity_times_mean_free_path_along_best_axis_1e-16_ohm_m2": 26.4, "resistivity_times_mean_free_path_along_worst_axis_1e-16_ohm_m2": 28.9, "spin_polarisation_of_current_percent": -27}, "ground_state": {"method": "r²SCAN", "program": "dft", "energy_above_hull_meV_per_atom": 24, "magnetic_order": "ferrimagnetic"}, "notes_on_the_results": {"notes": ["The plasma frequency is 2.16 eV along b, 2.05 along a and 2.03 along c, with a root mean square of 2.08.", "The resistivity times λ is 26.4 × 10⁻¹⁶ Ω m² along b, 28.5 along a and 28.9 along c, with a harmonic mean of 27.9.", "The mean plasma frequency is 1.26 eV for the majority spin and 1.66 eV for the minority spin, which add in squares. In these sums the two spins have 0.21 and 0.25 states per eV and atom, with root-mean-square velocities of 2.03 and 2.45 × 10⁵ m/s. With one relaxation time, the current's spin polarisation is 27%, in favour of the minority spin."]}, "run_times": {"this_property": ["r²SCAN single point with band energies, 3 runs (12 atoms, 600 k-points, spin-polarised): from 49 s (bands at 93 k-points) to 66 s (bands at 228 k-points) on 16 vCPUs (AMD EPYC), summing to 3.0 min.", "BoltzTraP2, band interpolation and Boltzmann transport, 2 runs (12 atoms, 16 bands): 5 s (93 irreducible k-points) and 5 s (228 irreducible k-points) on 4 vCPUs (AMD EPYC).", "Together these used 48 vCPU-minutes."]}}